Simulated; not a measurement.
{"formula": "K3DySi2O7", "space_group": "P6_3/mcm", "property": "Bader charges", "method": {"name": "r²SCAN, with Bader's analysis of the density", "program": "our DFT code", "known_error": "In our tests on ten compounds of lanthanides with 4f in the core, our DFT code's charge on the lanthanide was 0.03 to 0.08 e higher than VASP's, and no other element's differed by more."}, "notes": ["Sites are numbered by element in the order of the structure's list, and are given only where an element's atoms differ by 0.05 e or more.", "A Bader charge is not an oxidation state: in a salt it's usually smaller, and in an alloy it also counts how the atoms share the space.", "Our own script averages the atoms' charges, and gives any maximum of the density on a bond between two like atoms of a non-metal or metalloid to those atoms.", "The remaining notes are on the crystal's structure and ground state.", "Dy is calculated as trivalent, with its 4f electrons held in the core, so their moment and levels are left out. Its PAW file is pslibrary's, regenerated with an added f projector that was set by agreement with VASP.", "The gap in r²SCAN is usually too narrow, but the 4f levels that are left out, above all Pr's and Tb's, can really lie inside a wide gap, and make the real one narrower still."], "caution": "The crystal's structure or ground state is in some doubt; see the notes after the results.", "structure": {"cell": {"a": 9.857, "c": 14.352}, "sites": [["K", "2b", 0, 0, 0], ["K", "4c", "1/3", "2/3", 0.25], ["K", "12k", 0.3319, 0, 0.0904], ["Dy", "2a", 0, 0, 0.25], ["Dy", "4d", "1/3", "2/3", 0], ["Si", "12k", 0.3416, 0, 0.6429], ["O", "6g", 0.5923, 0, 0.25], ["O", "12k", 0.1773, 0, 0.6476], ["O", "24l", 0.1554, 0.4773, 0.5918]], "relaxed_in": "r²SCAN", "starting_structure": "a measured one from the Crystallography Open Database"}, "values": {"mean_charges_e": {"K": 0.85, "Dy": 2.26, "Si": 3.31, "O": -1.63}, "charges_of_unlike_sites_e": {"O1": -1.71, "O2": -1.62, "O3": -1.62}, "mean_basin_volumes_Å3": {"K": 19.6, "Dy": 13.7, "Si": 2.8, "O": 17.0}}, "ground_state": {"method": "r²SCAN", "program": "our DFT code", "energy_above_hull_meV_per_atom": 0, "magnetic_order_without_4f_moments": "none"}, "notes_on_the_results": {"notes": ["The remaining notes are on the crystal's structure and ground state.", "Learned potentials relaxed some other structures of this formula and put them higher, and DFT didn't calculate them, so one may still be lower."]}, "run_times": {"this_property": ["Our DFT code, r²SCAN single point with Bader charges (78 atoms, 48 k-points): 53 s on 16 vCPUs (Intel Xeon)."]}}